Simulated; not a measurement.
{"formula": "CaB2C2", "space_group": "I4/mcm", "property": "spin–orbit splittings at the band edges", "method": {"name": "r²SCAN with spin–orbit coupling", "program": "dft", "known_error": "In our tests on 11 semiconductors with no atom heavier than tellurium, r²SCAN's split-off energies were typically 5% under the measured ones (in Carrier and Wei, arXiv:cond-mat/0403409), while its gaps are usually too narrow, and its spin splittings have had only one test against measurement (Sakano et al., arXiv:1205.3005)."}, "notes": ["The bands, and so the gap, were made self-consistent with spin–orbit coupling, with no atom moved.", "The crystal has an inversion, which with time reversal keeps every level twofold, so no band's spins are split.", "Coordinates of k are in the reciprocal axes of the conventional cell."], "values": {"r²SCAN_gap_without_the_coupling_eV": 0.67, "r²SCAN_gap_with_the_coupling_eV": 0.67, "valence_top_at": "near k = (0.3, 0.3, 0)", "conduction_bottom_at": "near k = (0, 0, 0.82)", "valence_spin_splitting_meV": 0, "valence_spin_splitting_coefficient_α_eV_Å": 0, "conduction_spin_splitting_meV": 0, "conduction_spin_splitting_coefficient_α_eV_Å": 0}, "structure": {"cell": {"a": 5.345, "c": 7.391}, "sites": [["Ca", "4a", 0, 0, 0.25], ["B", "8h", 0.1386, 0.6386, 0], ["C", "8h", 0.3404, 0.8404, 0]], "relaxed_in": "r²SCAN", "starting_structure": "a calculated one from the Materials Project"}, "ground_state": {"method": "r²SCAN", "program": "dft", "energy_above_hull_meV_per_atom": 0, "magnetic_order": "none"}, "notes_on_the_results": {"notes": ["Without the coupling, neither edge is a threefold level that lies clear of the other bands, so no split-off energy is given.", "The remaining notes are on the crystal's structure and ground state.", "At its size, the gap in r²SCAN is typically 20 to 40% too narrow, by our tests, and can be under half the real one."]}, "run_times": {"this_property": ["r²SCAN+SOC single point with band energies (10 atoms, 5×5×5 k-mesh, with a search for the band edges): 11 s on 16 vCPUs (AMD EPYC)."]}}